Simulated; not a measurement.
{"formula": "Zn2Te2O7", "space_group": "P1", "property": "elastic stiffness", "method": {"name": "r²SCAN, from the stresses under strains of about 1% with the atoms relaxed, at 0 K", "program": "dft", "known_error": "In our tests of r²SCAN on semiconductors and insulators without moments, the bulk modulus was typically 6% from the measured one (167 crystals), and the shear modulus 4%, mostly too high (57)."}, "notes": ["The constants are the independent ones, in Voigt's notation, with x along a and y in the plane of a and b.", "The first three moduli are a polycrystal's, as Hill's means of Reuss's and Voigt's bounds, and they give the sound speeds and the Debye temperature. The hydrostatic bulk modulus is a single crystal's, in the limit of zero pressure. The minimum conductivity is Cahill's estimate of what vibrations alone would carry in the same solid fully disordered, at high temperature, and isn't the crystal's.", "An elastically stable crystal can still have unstable vibrations.", "The values leave out spin–orbit coupling.", "The remaining notes are on the crystal's structure and ground state.", "The gap of an oxide of Zn, Cd, In or tetravalent Sn in r²SCAN is often half the real one."], "values": {"bulk_modulus_GPa": 67.1, "shear_modulus_GPa": 35.1, "young_modulus_GPa": 89.7, "poisson_ratio": 0.28, "elastically_stable": true, "elastic_constants_GPa": {"C11": 119, "C12": 46.2, "C13": 53.8, "C22": 101, "C23": 43.2, "C33": 138, "C44": 41.7, "C55": 37.6, "C66": 34.4, "C14": 4.1, "C15": -11.9, "C16": -8.7, "C24": 19.6, "C25": -8.7, "C26": -13.4, "C34": 11.2, "C35": -9.9, "C36": -5.1, "C45": -11.7, "C46": -5.5, "C56": 0.6}, "density_g_per_cm3": 5.61, "hydrostatic_bulk_modulus_GPa": 62.6, "bulk_modulus_bounds_GPa": [62.6, 71.5], "shear_modulus_bounds_GPa": [33.2, 37.0], "universal_anisotropy_index": 0.72, "bulk_over_shear_modulus": 1.91, "young_moduli_along_x_y_z_GPa": [84.7, 70.4, 107], "linear_compressibilities_along_x_y_z_per_TPa": [4.42, 7.79, 3.76], "longitudinal_sound_speed_km_per_s": 4.51, "transverse_sound_speed_km_per_s": 2.5, "mean_sound_speed_km_per_s": 2.79, "debye_temperature_K": 349, "minimum_lattice_thermal_conductivity_W_per_m_K": 0.94}, "structure": {"cell": {"a": 5.265, "b": 5.354, "c": 10.575, "alpha": 97.47, "beta": 90.92, "gamma": 93.47}, "sites": [["Zn", "1a", 0, 0, 0], ["Zn", "1a", 0.1042, 0.6268, 0.2624], ["Zn", "1a", 0.4965, 0.0286, 0.7949], ["Zn", "1a", 0.6152, 0.7239, 0.4783], ["Te", "1a", 0.194, 0.0957, 0.514], ["Te", "1a", 0.4019, 0.5307, 0.0059], ["Te", "1a", 0.6158, 0.22, 0.2589], ["Te", "1a", 0.9386, 0.5652, 0.7526], ["O", "1a", 0.1096, 0.2694, 0.679], ["O", "1a", 0.1253, 0.7158, 0.0823], ["O", "1a", 0.2549, 0.6762, 0.8399], ["O", "1a", 0.273, 0.2083, 0.9313], ["O", "1a", 0.3136, 0.8567, 0.3794], ["O", "1a", 0.3415, 0.3788, 0.1802], ["O", "1a", 0.3695, 0.3622, 0.4509], ["O", "1a", 0.4174, 0.9348, 0.6151], ["O", "1a", 0.7026, 0.3593, 0.8222], ["O", "1a", 0.7766, 0.5379, 0.3232], ["O", "1a", 0.7936, 0.8501, 0.8486], ["O", "1a", 0.7872, 0.2118, 0.1036], ["O", "1a", 0.866, 0.0558, 0.4468], ["O", "1a", 0.8978, 0.6748, 0.5978]], "relaxed_in": "r²SCAN", "starting_structure": "a calculated one from the Alexandria database"}, "ground_state": {"method": "r²SCAN", "program": "dft", "energy_above_hull_meV_per_atom": 85, "magnetic_order": "none"}, "run_times": {"this_property": ["r²SCAN relaxation in a fixed cell for the elastic constants, 13 runs (22 atoms, 64 k-points): from 21 s (6 steps) to 1.8 min (10 steps) on 16 vCPUs, summing to 13 min."]}}